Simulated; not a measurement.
{"formula": "NH4Al(BH4)4", "space_group": "Fddd", "property": "spin–orbit splittings at the band edges", "method": {"name": "r²SCAN with spin–orbit coupling", "program": "dft", "known_error": "In our tests on 11 semiconductors with no atom heavier than tellurium, r²SCAN's split-off energies were typically 5% under the measured ones (in Carrier and Wei, arXiv:cond-mat/0403409), while its gaps are usually too narrow, and its spin splittings have had only one test against measurement (Sakano et al., arXiv:1205.3005)."}, "notes": ["The bands, and so the gap, were made self-consistent with spin–orbit coupling, with no atom moved.", "The crystal has an inversion, which with time reversal keeps every level twofold, so no band's spins are split.", "Coordinates of k are in the reciprocal axes of the conventional cell.", "The remaining notes are on the crystal's structure and ground state.", "In a crystal of molecules, the gap in r²SCAN+rVV10 was typically 35 to 45% narrower than by G₀W₀ in our tests."], "values": {"r²SCAN_gap_without_the_coupling_eV": 7.17, "r²SCAN_gap_with_the_coupling_eV": 7.17, "valence_top_at": "Γ", "conduction_bottom_at": "near k = (0, 0.92, 0)", "valence_spin_splitting_meV": 0, "valence_spin_splitting_coefficient_α_eV_Å": 0, "conduction_spin_splitting_meV": 0, "conduction_spin_splitting_coefficient_α_eV_Å": 0}, "structure": {"origin_choice": 2, "cell": {"a": 9.834, "b": 11.232, "c": 15.732}, "sites": [["N", "8a", 0.125, 0.125, 0.125], ["H", "32h", 0.0207, 0.0464, 0.7927], ["H", "32h", 0.0132, 0.3405, 0.7987], ["H", "32h", 0.0549, -0.0095, 0.676], ["H", "32h", 0.0655, 0.0716, 0.1628], ["H", "32h", 0.1352, 0.2708, 0.9561], ["Al", "8b", 0.125, 0.125, 0.625], ["B", "32h", 0.0211, 0.3031, 0.9708]], "relaxed_in": "r²SCAN+rVV10", "starting_structure": "a measured one from the Crystallography Open Database"}, "ground_state": {"method": "r²SCAN+rVV10", "program": "dft", "energy_above_hull_meV_per_atom": 6, "magnetic_order": "none"}, "notes_on_the_results": {"notes": ["Without the coupling, neither edge is a threefold level that lies clear of the other bands, so no split-off energy is given.", "The remaining notes are on the crystal's structure and ground state.", "Its volume ends 7% smaller and its cell's b ends 11% shorter than in the measured structure from which it began. The calculation leaves out thermal and zero-point expansion."]}, "run_times": {"this_property": ["r²SCAN single point (52 atoms, 3×3×3 k-mesh): 12 s on 4 vCPUs (AMD EPYC).", "r²SCAN single point (52 atoms, 96 k-points): 8 s on 16 vCPUs (AMD EPYC).", "r²SCAN single point with band energies, 3 runs (52 atoms, 3×3×3 k-mesh): from 7 s (bands at 6 k-points) to 12 s (bands at 56 k-points) on 16 vCPUs (AMD EPYC), summing to 27 s.", "r²SCAN+SOC single point with band energies (52 atoms, 3×3×3 k-mesh, with a search for the band edges over many further k-points): 13 s on 16 vCPUs (AMD EPYC).", "Together these used 14 vCPU-minutes."]}}